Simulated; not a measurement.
{"material": "amorphous SiO₂/largely crystalline HfO₂ with an oxide layer of 50% Ba and 50% Mg", "family": "dipole layers between amorphous silica and largely crystalline hafnia", "design": {"dopant": "Ba", "codopant": "Mg", "share": 50}, "added_cations_1e14_per_cm2": {"Ba": 3.63, "Mg": 3.63}, "method": "Learned potentials made this structure. NEP89 quenched the two films, and PET-MAD relaxed them, and then, with every mass set to 25 u, melted the middle of the stack at 5000 K, held it at 3200 K for 4.5 ps, cooled it to 1400 K in 9 ps and then to 100 K, and relaxed it. r²SCAN at 500 eV (PAW, Γ point, dipole correction) then relaxed it for up to 12 steps, towards 0.12 eV/Å. Atoms tagged 0 stayed where the potentials put them, and those tagged 2 moved as one body. The undoped stacks' and crystalline oxides' values were calculated beforehand in the DFT code, with the same PAW files. A threshold shift is the vacuum step of a blank, which is the same stack with a layer of HfO₂, less this stack's.", "check_against_measurements": "This method missed its check: for six elements, differences between mean shifts were 0.32 V off, where 0.25 was allowed and predicting no change gives 0.44. That supports a large change's direction, and not its size. The other quantities are unchecked. No measured shift was compared for Ba.", "limits": "There is no silicon channel, gate metal or fixed charge, and the layer was put at the interface by hand. The potentials have no explicit long-range electrostatics. PET-MAD's energies favour large dipoles more than r²SCAN's do, so it probably exaggerates differences between layers. The slab's free faces can set its gap. The melt's height is fixed by an assumed volume for each oxide, which the added thickness mostly repeats.", "note": "This is one small glass. Its step scatters from glass to glass by 0.6 to 1.2 V, depending on the layer, so only the mean of many is a prediction. A state's shares are as the DFT code divides it among the atoms, and another division would give other shares.", "zero_of_the_shifts": "The blank only adds HfO₂ to HfO₂, which should shift nothing, yet its vacuum step lies 0.26 ± 0.05 V from that of the stack with no layer, for an unknown cause. So the zero of these shifts is unsure by about that much, and those from the blank were mostly more negative than the measured ones.", "threshold_shift_of_all_cells_V": {"mean": -0.983, "standard_error": 0.074, "cells": 128, "mean_from_the_stack_with_no_layer": -0.718}, "r2SCAN": {"vacuum_step_hafnia_less_silica_eV": -0.614, "slab_gap_eV": 3.687, "highest_filled_state_shares": {"O": 0.96, "Si": 0.02, "Hf": 0.01, "Mg": 0.01, "Ba": 0.0}, "lowest_empty_state_shares": {"O": 0.43, "Si": 0.0, "Hf": 0.48, "Mg": 0.08, "Ba": 0.01}, "threshold_shift_V": 0.16, "largest_force_left_eV_per_angstrom": 0.098, "dopants": {"Ba": {"effective_coordination_number": 6.08, "oxygen_bond_angstrom": 2.785, "share_of_its_oxygens_on_Si": 0.65, "share_of_its_oxygens_on_Hf": 0.65}, "Mg": {"effective_coordination_number": 4.04, "oxygen_bond_angstrom": 2.006, "share_of_its_oxygens_on_Si": 0.62, "share_of_its_oxygens_on_Hf": 0.54}}, "Si_O_Si_bridges": 36, "oxygens_on_one_Si": 24, "O_O_bonds": 0}, "structure_from_the_learned_potentials": {"cell_angstrom": [10.5, 10.5, 29.0], "elements": "O O Si Si Si O O O Si O O Si O O Si O Si O Si Si O O O O O Si O Si O O O O Si O Si Si O O Si O O O O Si O O O O O O Si O O Si O O O O O O Si O Si O Si Si O O O Si Si O O O O O O O Hf O O Hf O Hf O Hf Hf O Hf O Hf Hf O O Hf O O O Hf O O O O O O Hf O O Hf O O Hf O O Hf O Hf O Hf O Hf Hf Hf O Hf O Hf O O O Hf O O O O O O O O O Hf O O Hf O Mg Ba O O Mg Mg O Ba O Ba Mg O O O Ba", "tags": "1110001110011001101110100001111000000010001001111010111100111110101110002211112111212211122112112221222112211121111121111221221112121211221111121111111111111111", "positions_angstrom": [[2.581, 9.251, 9.33], [3.03, 10.423, 14.698], [2.175, 7.996, 10.263], [5.177, 0.056, 6.832], [10.236, 8.836, 7.218], [8.065, 0.122, 8.532], [4.648, 4.511, 15.531], [8.853, 2.318, 9.934], [7.547, 0.417, 14.233], [1.141, 4.42, 7.612], [4.697, 5.555, 5.652], [9.532, 3.44, 10.906], [6.112, 6.732, 14.833], [2.021, 5.082, 5.247], [1.091, 3.98, 6.046], [6.109, 7.196, 11.756], [5.316, 5.399, 14.375], [6.965, 6.523, 6.795], [8.19, 0.841, 9.981], [4.754, 4.088, 9.258], [1.489, 6.645, 9.48], [5.476, 10.496, 8.395], [8.101, 6.55, 9.233], [4.266, 1.364, 6.433], [8.49, 2.088, 6.803], [3.159, 6.142, 5.778], [2.283, 10.496, 5.462], [9.287, 6.42, 15.311], [0.234, 4.354, 10.369], [1.508, 2.046, 15.164], [6.373, 4.252, 13.841], [9.384, 10.019, 6.422], [2.674, 8.983, 5.976], [4.204, 9.258, 6.553], [2.622, 1.268, 6.446], [8.585, 3.684, 6.459], [8.774, 4.814, 7.639], [2.877, 6.382, 7.365], [2.419, 0.399, 9.565], [6.706, 0.15, 6.226], [2.934, 7.616, 5.094], [1.292, 8.655, 6.807], [4.721, 8.766, 16.013], [8.154, 0.487, 6.953], [1.854, 2.555, 5.867], [9.184, 10.374, 10.865], [3.135, 4.472, 9.209], [6.647, 0.943, 10.524], [3.882, 0.716, 10.333], [9.471, 7.399, 7.026], [5.296, 1.025, 9.62], [7.084, 4.106, 5.868], [0.222, 5.737, 15.734], [3.072, 1.551, 15.032], [4.286, 5.9, 13.171], [9.126, 7.79, 11.167], [10.009, 3.853, 5.613], [5.543, 4.683, 8.015], [8.697, 6.06, 13.827], [0.913, 8.658, 11.101], [9.917, 8.977, 10.408], [5.274, 4.606, 10.649], [3.74, 8.915, 14.721], [2.164, 1.002, 8.005], [4.588, 7.294, 12.323], [2.068, 5.464, 8.428], [3.928, 2.288, 13.863], [1.421, 1.025, 10.632], [5.017, 2.511, 9.069], [8.352, 6.4, 7.658], [6.032, 5.204, 6.542], [10.206, 9.215, 8.799], [9.334, 3.343, 22.262], [1.828, 10.204, 21.643], [9.774, 1.945, 20.184], [7.536, 7.379, 18.905], [9.378, 3.935, 17.993], [7.617, 9.165, 16.881], [3.27, 8.604, 22.091], [3.391, 7.426, 11.166], [7.405, 0.88, 19.713], [9.548, 9.886, 16.661], [9.912, 8.688, 23.906], [5.867, 3.558, 21.182], [1.858, 1.609, 23.568], [3.039, 1.568, 21.905], [8.356, 3.87, 13.468], [5.008, 5.581, 20.986], [6.37, 7.597, 16.613], [4.088, 3.386, 22.058], [8.645, 1.425, 22.057], [0.44, 0.079, 19.992], [2.506, 6.829, 17.677], [6.769, 4.76, 22.802], [5.881, 0.196, 21.005], [9.527, 9.833, 18.759], [9.724, 7.038, 22.021], [7.171, 7.751, 23.833], [5.896, 6.624, 22.881], [1.528, 9.089, 19.348], [9.839, 10.179, 21.766], [1.463, 3.56, 21.768], [1.939, 8.656, 23.722], [6.787, 2.124, 22.114], [9.578, 1.487, 17.269], [0.585, 6.93, 23.481], [1.682, 6.819, 21.783], [1.426, 3.389, 17.917], [7.981, 2.436, 18.451], [2.244, 5.056, 19.997], [1.851, 5.035, 23.791], [5.743, 2.509, 15.189], [0.991, 9.46, 16.664], [5.735, 9.383, 19.389], [0.09, 2.991, 16.445], [2.496, 7.879, 14.839], [8.678, 5.247, 22.023], [4.439, 8.604, 13.278], [0.698, 3.499, 19.774], [7.42, 2.014, 13.68], [1.723, 7.055, 19.472], [2.982, 5.18, 22.082], [0.47, 3.392, 23.462], [7.148, 3.921, 19.659], [8.341, 8.547, 22.428], [9.854, 1.427, 23.75], [1.231, 7.482, 16.296], [9.733, 5.059, 20.27], [9.293, 3.616, 15.109], [7.338, 10.341, 22.426], [5.641, 7.306, 19.866], [9.875, 5.218, 23.803], [10.478, 6.958, 18.301], [5.355, 8.395, 21.644], [7.349, 6.914, 21.376], [3.527, 7.768, 20.203], [3.9, 6.771, 23.143], [4.266, 0.028, 22.329], [4.785, 1.761, 20.35], [8.173, 6.224, 16.535], [8.882, 5.908, 18.528], [1.884, 1.643, 20.066], [6.679, 2.7, 16.996], [0.646, 10.277, 23.356], [3.992, 1.836, 16.347], [6.816, 5.758, 10.585], [3.918, 4.336, 17.905], [9.855, 2.818, 12.38], [9.744, 8.013, 15.428], [9.681, 6.038, 10.387], [7.752, 7.863, 12.718], [6.225, 0.547, 15.173], [2.688, 3.317, 11.746], [8.375, 4.608, 11.34], [0.358, 0.306, 13.107], [7.626, 9.5, 18.809], [9.039, 0.385, 14.966], [7.623, 9.683, 13.233], [5.258, 6.688, 17.979], [3.58, 10.205, 17.966]]}, "structure_after_r2SCAN": {"cell_angstrom": [10.5, 10.5, 29.0], "elements": "O O Si Si Si O O O Si O O Si O O Si O Si O Si Si O O O O O Si O Si O O O O Si O Si Si O O Si O O O O Si O O O O O O Si O O Si O O O O O O Si O Si O Si Si O O O Si Si O O O O O O O Hf O O Hf O Hf O Hf Hf O Hf O Hf Hf O O Hf O O O Hf O O O O O O Hf O O Hf O O Hf O O Hf O Hf O Hf O Hf Hf Hf O Hf O Hf O O O Hf O O O O O O O O O Hf O O Hf O Mg Ba O O Mg Mg O Ba O Ba Mg O O O Ba", "tags": "1110001110011001101110100001111000000010001001111010111100111110101110002211112111212211122112112221222112211121111121111221221112121211221111121111111111111111", "positions_angstrom": [[2.508, 9.274, 9.284], [2.766, 10.548, 14.515], [2.088, 8.014, 10.19], [5.177, 0.056, 6.832], [10.236, 8.836, 7.218], [8.065, 0.122, 8.532], [4.322, 4.603, 15.416], [8.815, 2.352, 9.863], [7.262, 0.531, 14.018], [1.141, 4.42, 7.612], [4.697, 5.555, 5.652], [9.441, 3.471, 10.872], [5.793, 6.83, 14.734], [2.021, 5.082, 5.247], [1.091, 3.98, 6.046], [5.971, 7.241, 11.693], [5.043, 5.477, 14.292], [6.965, 6.523, 6.795], [8.159, 0.874, 9.962], [4.744, 4.072, 9.253], [1.42, 6.651, 9.421], [5.476, 10.496, 8.395], [8.071, 6.582, 9.215], [4.266, 1.364, 6.433], [8.49, 2.088, 6.803], [3.159, 6.142, 5.778], [2.283, 10.496, 5.462], [8.967, 6.53, 15.126], [0.168, 4.392, 10.4], [1.257, 2.181, 15.027], [6.122, 4.342, 13.793], [9.384, 10.019, 6.422], [2.674, 8.983, 5.976], [4.204, 9.258, 6.553], [2.622, 1.268, 6.446], [8.585, 3.684, 6.459], [8.774, 4.814, 7.639], [2.877, 6.382, 7.365], [2.388, 0.415, 9.567], [6.706, 0.15, 6.226], [2.934, 7.616, 5.094], [1.292, 8.655, 6.807], [4.406, 8.898, 15.847], [8.154, 0.487, 6.953], [1.854, 2.555, 5.867], [9.163, 10.42, 10.845], [3.129, 4.489, 9.207], [6.624, 0.984, 10.504], [3.858, 0.674, 10.324], [9.471, 7.399, 7.026], [5.259, 1.021, 9.62], [7.084, 4.106, 5.868], [-0.08, 5.869, 15.536], [2.818, 1.669, 14.905], [4.063, 5.954, 13.047], [9.039, 7.85, 11.147], [10.009, 3.853, 5.613], [5.543, 4.683, 8.015], [8.39, 6.163, 13.644], [0.856, 8.652, 11.078], [9.868, 9.008, 10.395], [5.263, 4.592, 10.641], [3.46, 9.029, 14.538], [2.164, 1.002, 8.005], [4.445, 7.346, 12.228], [2.068, 5.464, 8.428], [3.686, 2.398, 13.746], [1.385, 1.055, 10.619], [4.959, 2.497, 9.045], [8.352, 6.4, 7.658], [6.032, 5.204, 6.542], [10.206, 9.215, 8.799], [8.921, 3.641, 22.048], [1.415, 10.502, 21.429], [9.349, 2.244, 19.964], [7.122, 7.578, 18.642], [9.123, 4.142, 17.861], [7.284, 9.336, 16.668], [2.858, 8.902, 21.878], [3.319, 7.408, 11.025], [7.032, 1.122, 19.545], [9.196, 10.068, 16.484], [9.5, 8.986, 23.693], [5.466, 3.845, 20.983], [1.446, 1.907, 23.354], [2.627, 1.866, 21.691], [8.081, 3.943, 13.316], [4.601, 5.875, 20.79], [6.043, 7.748, 16.477], [3.675, 3.684, 21.844], [8.232, 1.723, 21.844], [0.024, 0.373, 19.787], [2.148, 7.174, 17.497], [6.356, 5.058, 22.589], [5.469, 0.474, 20.799], [9.113, 10.081, 18.572], [9.312, 7.336, 21.807], [6.758, 8.049, 23.619], [5.483, 6.922, 22.668], [1.062, 9.342, 19.174], [9.426, 10.477, 21.553], [1.05, 3.858, 21.555], [1.527, 8.954, 23.508], [6.372, 2.416, 21.912], [9.327, 1.679, 17.1], [0.172, 7.228, 23.268], [1.269, 7.118, 21.569], [1.139, 3.655, 17.712], [7.71, 2.653, 18.325], [1.854, 5.342, 19.779], [1.438, 5.333, 23.577], [5.487, 2.598, 15.049], [0.635, 9.635, 16.402], [5.357, 9.636, 19.171], [-0.174, 3.178, 16.263], [2.182, 8.027, 14.617], [8.266, 5.546, 21.809], [4.208, 8.682, 13.131], [0.322, 3.799, 19.54], [7.118, 2.122, 13.471], [1.304, 7.325, 19.267], [2.569, 5.478, 21.869], [0.058, 3.69, 23.249], [6.788, 4.168, 19.467], [7.928, 8.845, 22.214], [9.442, 1.725, 23.536], [0.884, 7.652, 16.06], [9.359, 5.365, 20.082], [8.973, 3.766, 14.973], [6.925, 10.639, 22.212], [5.235, 7.572, 19.662], [9.462, 5.516, 23.589], [10.095, 7.173, 18.059], [4.942, 8.694, 21.431], [6.938, 7.226, 21.149], [3.114, 8.088, 19.978], [3.488, 7.069, 22.929], [3.854, 0.326, 22.116], [4.382, 2.051, 20.142], [7.854, 6.341, 16.346], [8.508, 6.12, 18.328], [1.457, 1.94, 19.853], [6.44, 2.828, 16.829], [0.234, 10.575, 23.142], [3.717, 1.923, 16.23], [6.723, 5.83, 10.515], [3.617, 4.479, 17.791], [9.664, 2.841, 12.349], [9.391, 8.133, 15.211], [9.612, 6.084, 10.415], [7.598, 7.95, 12.639], [5.948, 0.654, 14.972], [2.518, 3.479, 11.716], [8.269, 4.644, 11.233], [0.243, 0.345, 13.085], [7.224, 9.75, 18.585], [8.742, 0.536, 14.772], [7.339, 9.788, 13.037], [4.856, 6.87, 17.811], [3.145, 10.258, 17.771]]}, "run_times": ["melt and quench of 2 cells with the learned potential PET-MAD, 64 runs (160 atoms): 2,010 to 4,848 s each on 4 vCPUs (AMD EPYC, Intel Xeon).", "r²SCAN relaxation, 128 runs (160 atoms): 110 to 1,041 s each on 16 vCPUs (AMD EPYC, Intel Xeon).", "HSE06 single point, 4 runs (160 atoms): 398 to 559 s each on 16 vCPUs (AMD EPYC)."]}